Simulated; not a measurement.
{"formula": "Na2La(CO3)(PO4)", "space_group": "P2_1/m", "property": "refractive index and optical absorption", "method": {"name": "r²SCAN by independent particles, moved to HSE06's gap, without excitons, local fields, phonons or spin–orbit coupling", "program": "dft", "known_error": "In our tests on 54 crystals with direct gaps over 1.2 eV, it missed the refractive index measured below the gap by 3% on average, while Abbe numbers were about a quarter too high, and absorption near the edge was often only half the measured."}, "notes": ["r²SCAN misplaces the f levels of La, so the transitions from or to them are unreliable.", "The onsets share the error of HSE06's gap. In our tests on 19 crystals other than halides to which it gave over 6 eV, HSE06 missed the measured gap, mostly an edge of absorption, by 0.65 eV on average, and was usually too narrow.", "The remaining notes are on the crystal's structure and ground state.", "The gap in r²SCAN is typically 20 to 30% too narrow, by our tests."], "values": {"refractive_index_at_long_wavelengths": 1.58, "electronic_permittivity": 2.49, "refractive_index_at_589_nm": 1.59, "refractive_index_at_589_nm_by_polarisation": {"along b": 1.55, "nearly perpendicular to the bc plane": 1.6, "at 8° from c": 1.63}, "birefringence_at_long_wavelengths": 0.077, "birefringence_at_589_nm": 0.081, "abbe_number": 61, "onset_of_direct_absorption_at_1_per_μm_eV": 6.3, "onset_above_band_gap_eV": 0.27, "onset_of_direct_absorption_at_10_per_μm_eV": 7.36, "direct_absorption_at_589_nm_per_μm": 0, "efficiency_of_an_ideal_solar_cell_0.5_μm_thick_by_direct_absorption_percent": 0.0}, "structure": {"cell": {"a": 5.199, "b": 7.08, "c": 9.427, "beta": 88.92}, "sites": [["Na", "4f", 0.2612, 0.0081, 0.1928], ["La", "2e", 0.2098, 0.25, 0.5909], ["C", "2e", 0.2277, 0.25, 0.8998], ["P", "2e", 0.7252, 0.25, 0.3983], ["O", "2e", 0.0088, 0.25, 0.8358], ["O", "2e", 0.246, 0.25, 0.0322], ["O", "2e", 0.4491, 0.25, 0.3448], ["O", "2e", 0.4318, 0.25, 0.8157], ["O", "2e", 0.7025, 0.25, 0.5641], ["O", "4f", 0.1167, 0.5751, 0.645]], "relaxed_in": "r²SCAN", "starting_structure": "a calculated one from the Materials Project"}, "ground_state": {"method": "r²SCAN", "program": "dft", "energy_above_hull_meV_per_atom": 57, "magnetic_order": "none"}, "notes_on_the_results": {"notes": ["Every transition is moved up by 1.48 eV, which makes the least direct gap 6.03 eV, as in HSE06. That is also its band gap.", "The transition across r²SCAN's least direct gap, at Γ, is weak: its Kane energy 2|p|²/m is 0.01 eV, as a mean over polarisations. That is summed over the 2 transitions within about 0.03 eV of the lowest. The first transition at that point whose mean Kane energy is 1 eV or more lies 2.38 eV higher.", "Some polarisation reaches 1 per μm at 6.16 eV, and at 6.43 eV all of them do, a spread of 0.28 eV. The first polarisation lies at 18° from c and the last nearly perpendicular to the ab plane, 10° apart. In between, the strongest absorption falls back to 0.91 per μm, at 6.39 eV.", "Up to 13 eV, the mean ε₂, smoothed by 0.1 eV, has peaks of 2.6 at 9.0 eV and 3.6 at 9.9 eV."]}, "run_times": {"this_property": ["HSE06 single point with band energies (24 atoms, 18 k-points, bands at 6 k-points): 12 s on 16 vCPUs (AMD EPYC).", "r²SCAN single point with independent-particle optics (24 atoms, 48 k-points, 24-point k-mesh for the optics, 178 bands, k·p interpolation between the k-points): 2.3 min on 4 vCPUs (Intel Xeon).", "r²SCAN single point with independent-particle optics (24 atoms, 48 k-points, 1 k-point for the optics, 71 empty bands): 52 s on 4 vCPUs (Intel Xeon).", "Together these used 16 vCPU-minutes."]}}